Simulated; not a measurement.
{"material": "amorphous As₄₉Te₃₀Se₂₁", "family": "selector and phase-change alloys", "design": {"base": "As", "second": "Te", "second_percent": 30, "third": "Se", "third_percent": 21, "fourth": null, "fourth_percent": 0}, "nominal_atomic_percent": {"As": 49.0, "Se": 21.0, "Te": 30.0}, "method": "One cell of this glass, which learned potentials quenched from the melt and DFT then relaxed. One cell's values scatter about the glass's. The melts were cooled under a load, which was chosen to bring six trial glasses near their measured densities. So fast a quench leaves more disorder than a real glass has, and the composition may really crystallise or unmix. VASP then calculated the cells in r²SCAN+rVV10 at one k-point, without spin. A cell counts as relaxed if no force is over 0.15 eV/Å. A learned potential proposes how the ions follow a strain or a field, and directions in which it slides are pinned. That can leave one cell's modulus a fifth too high. The moduli are Voigt's averages, an upper bound. Neighbours are counted within 0.4 Å of the sum of their covalent radii but not across four-membered rings, and their means are over the atoms. The mean bond length averages each kind of bond's median. The formation energy is from the elements' crystals and molecules, whose runs had their own cutoff and k-meshes, with no correction. The electrons' responses are plain r²SCAN's. The spectrum is of independent electrons on a finer mesh, with the empty bands raised by HSE06's shift. Tauc's line is fitted where α is 100,000 to 400,000 per cm. The index is at 1550 nm, from that spectrum alone. The index leaves out the defects' absorption, below the Tauc gap or under 0.25 eV in r²SCAN. A nearly gapless cell's index can be a fifth from the others'.", "check_against_measurements": {"summary": "Against measurements on chalcogenide films and glasses, this method's mean error, and its root-mean-square error in a change, were: density 3% low and 4% (32 cases, and 1 with no value); Young's modulus 14% low and 20% (32 cases); index 7% high and 11% (18 cases); dielectric constant κ 4% high and 24% (8 cases, and 2 with no value); Tauc gap 22% low and 29% (27 cases). Over amorphous materials of all sorts, they were 1% high and 2% for 50 bond lengths, and 1% high and 13% for 53 coordination numbers. Between like materials the Tauc gap did no better than predicting no change. There were too few cases to judge dielectric constant κ. No formation energy or thermal conductivity was compared.", "properties": {"density": {"bar": "met", "least_change_taken_as_resolved": "10%"}, "Young's modulus": {"bar": "missed, with an error in a change of 20%, against a bar of 13% and 44% for predicting no change", "least_change_taken_as_resolved": "22%"}, "refractive index": {"bar": "missed, with an error in a change of 11%, against a bar of 3.5% and 22% for predicting no change", "least_change_taken_as_resolved": "13%"}, "mean bond length": {"bar": "missed, with an error in a change of 2.7% among films, against a bar of 2% and 22% for predicting no change", "least_change_taken_as_resolved": "4%"}, "mean coordination number": {"bar": "missed, with an error in a change of 13% (15% among films), against a bar of 10% and 69% for predicting no change", "least_change_taken_as_resolved": "17%"}}, "failed": {"Tauc gap, between like materials": "an error in a change of 29%, against a bar of 9% and 24% for predicting no change"}}, "atoms_in_the_cell": {"As": 48, "Se": 21, "Te": 30}, "density_g_per_cm3": 4.998, "youngs_modulus_gpa": 17.104, "mean_coordination": 2.505, "mean_bond_length_angstrom": 2.559, "formation_energy_ev_per_atom": 0.073, "bulk_modulus_gpa": 15.006, "shear_modulus_gpa": 6.528, "failures": [], "structure_from_the_learned_potential": {"cubic_cell_side_angstrom": 14.368, "positions_angstrom": {"As": [[7.091, 5.601, 11.737], [4.362, 9.541, 7.544], [6.024, 2.431, 1.904], [1.893, 7.985, 9.537], [11.059, 10.563, 11.743], [5.09, 9.388, 11.158], [13.739, 12.081, 9.915], [5.12, 1.542, 11.55], [5.407, 0.028, 8.174], [7.563, 3.563, 13.078], [10.917, 3.205, 12.249], [11.528, 8.129, 0.821], [10.708, 7.359, 5.289], [12.893, 8.527, 4.938], [1.013, 6.003, 8.282], [0.084, 0.013, 9.363], [1.129, 1.126, 11.312], [2.05, 12.233, 3.199], [12.965, 0.661, 6.797], [13.443, 5.248, 6.05], [3.676, 6.822, 13.925], [8.677, 4.694, 10.008], [0.052, 12.417, 1.778], [4.137, 1.198, 0.885], [0.165, 6.472, 13.374], [2.07, 11.15, 0.977], [10.098, 0.986, 13.02], [3.092, 7.631, 2.813], [9.416, 4.762, 14.28], [13.034, 10.172, 13.241], [0.471, 2.274, 7.17], [7.033, 3.544, 7.066], [1.193, 9.071, 2.018], [8.557, 13.946, 1.801], [11.894, 9.886, 8.324], [9.042, 6.729, 12.771], [13.51, 6.66, 1.297], [2.173, 2.968, 9.933], [7.805, 11.756, 6.349], [2.14, 0.754, 6.121], [9.13, 11.73, 12.831], [5.641, 10.365, 3.938], [7.598, 9.787, 13.134], [11.536, 12.77, 10.769], [10.161, 12.595, 6.846], [8.843, 1.8, 7.022], [7.557, 4.167, 4.71], [0.286, 13.536, 5.702]], "Se": [[2.676, 5.666, 1.422], [4.944, 13.386, 1.524], [8.685, 2.163, 4.22], [1.793, 8.268, 13.492], [0.183, 6.828, 4.58], [7.75, 11.521, 3.98], [13.099, 3.458, 13.246], [11.882, 11.06, 6.187], [5.548, 11.091, 12.838], [10.31, 6.333, 10.738], [0.536, 3.532, 5.117], [5.265, 2.204, 9.219], [6.768, 0.543, 6.285], [1.942, 9.248, 7.497], [9.732, 10.765, 8.876], [7.81, 5.676, 7.992], [0.578, 4.745, 10.294], [7.452, 9.056, 10.814], [1.451, 10.156, 4.244], [5.708, 4.104, 0.151], [4.476, 11.002, 9.486]], "Te": [[6.765, 13.871, 14.152], [6.37, 8.067, 4.94], [7.736, 6.035, 1.492], [10.002, 1.688, 1.167], [12.268, 9.834, 2.689], [7.965, 9.193, 7.055], [7.14, 13.237, 9.804], [4.449, 11.688, 5.945], [4.893, 8.579, 1.15], [10.731, 13.415, 4.134], [11.354, 3.557, 7.884], [12.372, 14.032, 12.926], [12.181, 2.161, 10.153], [12.631, 1.075, 4.212], [12.772, 4.151, 1.341], [11.161, 4.854, 4.679], [11.679, 7.284, 7.851], [0.551, 0.421, 0.764], [5.013, 3.737, 3.905], [0.623, 11.63, 12.171], [1.943, 13.17, 7.883], [3.378, 5.276, 7.364], [9.915, 11.826, 0.937], [8.895, 0.963, 9.69], [2.224, 1.624, 2.605], [3.56, 3.587, 12.091], [12.995, 7.944, 11.827], [9.497, 7.954, 2.479], [4.3, 6.833, 9.503], [3.288, 13.993, 11.52]]}}, "structure_relaxed_by_dft": {"cubic_cell_side_angstrom": 14.451, "positions_angstrom": {"As": [[7.139, 5.712, 11.985], [4.364, 9.618, 7.591], [6.069, 2.462, 1.935], [1.994, 7.918, 9.678], [11.063, 10.503, 11.812], [5.178, 9.374, 11.095], [13.634, 12.184, 9.819], [4.961, 1.613, 11.955], [5.608, 0.046, 8.561], [7.58, 3.534, 13.182], [10.923, 3.068, 12.325], [11.715, 8.303, 0.83], [10.708, 7.406, 5.396], [12.91, 8.595, 5.017], [1.056, 6.073, 8.258], [14.385, 0.091, 9.438], [1.039, 1.143, 11.406], [2.129, 12.271, 3.162], [13.124, 0.61, 6.665], [13.62, 5.284, 5.985], [3.82, 6.925, 14.017], [8.545, 4.876, 10.097], [0.132, 12.478, 1.738], [4.181, 1.168, 0.964], [0.354, 6.526, 13.359], [2.143, 11.204, 0.919], [10.289, 0.814, 13.193], [3.034, 7.663, 2.817], [9.477, 4.668, 14.406], [13.134, 10.071, 13.232], [0.522, 2.286, 6.982], [6.935, 3.669, 7.149], [1.196, 9.143, 1.973], [8.653, 13.924, 1.847], [12.001, 9.919, 8.436], [9.214, 6.702, 12.941], [13.718, 6.741, 1.165], [2.12, 2.929, 9.998], [7.94, 11.828, 6.517], [2.209, 0.699, 6.028], [9.151, 11.689, 12.972], [5.67, 10.517, 4.049], [7.602, 9.749, 13.27], [11.509, 12.787, 10.945], [10.274, 12.736, 6.836], [8.747, 1.959, 6.78], [7.361, 4.383, 4.764], [0.435, 13.429, 5.881]], "Se": [[2.694, 5.725, 1.324], [5.031, 13.421, 1.521], [8.597, 2.376, 4.317], [1.921, 8.372, 13.472], [0.105, 6.908, 4.465], [7.741, 11.728, 4.136], [13.203, 3.417, 13.098], [12.011, 11.133, 6.297], [5.493, 10.984, 12.877], [10.387, 6.24, 10.817], [0.471, 3.514, 4.904], [5.55, 2.277, 9.654], [6.505, 0.665, 6.456], [1.95, 9.39, 7.745], [9.859, 10.825, 9.004], [7.715, 5.825, 8.058], [0.354, 4.551, 10.081], [7.57, 8.949, 10.971], [1.54, 10.179, 4.213], [5.736, 4.121, 0.18], [4.806, 11.086, 9.486]], "Te": [[6.895, 13.861, 14.279], [6.474, 8.232, 5.018], [7.801, 6.121, 1.401], [10.235, 1.515, 1.23], [12.396, 9.94, 2.776], [8.146, 9.266, 7.113], [7.591, 13.541, 10.021], [4.43, 11.777, 6.063], [4.992, 8.55, 1.3], [10.922, 13.389, 4.193], [11.21, 3.668, 7.438], [12.566, 13.962, 13.062], [11.442, 1.92, 9.952], [12.612, 1.164, 4.156], [13.018, 4.208, 1.079], [11.234, 4.882, 4.766], [11.745, 7.316, 7.902], [0.599, 0.428, 0.751], [4.935, 3.823, 3.845], [0.532, 11.537, 11.971], [1.972, 13.464, 8.1], [3.403, 5.267, 7.414], [9.971, 11.78, 0.983], [8.536, 1.815, 9.938], [2.246, 1.625, 2.634], [3.362, 3.651, 12.22], [13.166, 7.853, 11.806], [9.723, 7.828, 2.511], [4.446, 6.896, 9.485], [3.208, 14.106, 11.531]]}}, "run_times": ["melt and quench on a learned NEP in LAMMPS, and an anneal on PET-MAD-S 1.6, 6 runs (99 to 101 atoms): 1,044 to 1,254 s each on 4 vCPUs (AMD EPYC).", "r²SCAN+rVV10 relaxation in VASP, 6 runs (99 to 101 atoms): 535 to 1,457 s each on 16 vCPUs (AMD EPYC, Intel Xeon).", "r²SCAN response to a field in VASP, 4 runs (99 to 101 atoms): 1,092 to 4,488 s each on 16 vCPUs (Intel Xeon).", "r²SCAN+rVV10 force constants in VASP, 3 runs (99 to 101 atoms): 426 to 686 s each on 16 vCPUs (AMD EPYC, Intel Xeon).", "r²SCAN+rVV10 elastic constants in VASP, 6 runs (99 to 101 atoms): 634 to 1,040 s each on 16 vCPUs (AMD EPYC, Intel Xeon).", "HSE06 levels in VASP, 4 runs (99 to 101 atoms): 149 to 290 s each on 16 vCPUs (AMD EPYC, Intel Xeon).", "r²SCAN optical spectrum in VASP, 4 runs (99 to 101 atoms): 434 to 657 s each on 16 vCPUs (AMD EPYC, Intel Xeon)."]}